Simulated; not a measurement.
{"title": "NF₃ breaking its N–F bond, on bare tetragonal SrTiO₃(001), TiO₂-ended", "sort": "an etchant's dissociation", "process": "chemical etching, by neutral molecules or atoms in a vacuum, with no ions, light or solvent", "equation": "the surface + NF₃(g) → F (on 1 Ti) + NF₂ (on 1 Ti), where the NF₂ is held only through its F, with no bond from its N to the surface", "notation": "A star marks an atom that is bound to the rest of the solid, a dot a dangling bond, and (g) one molecule or atom in the gas.", "surface": "bare tetragonal SrTiO₃(001), TiO₂-ended.", "molecules": ["NF₃, nitrogen trifluoride"], "series": [{"series": "A molecule breaks one of its bonds on a bare surface (the surface: bare tetragonal SrTiO₃(001), TiO₂-ended)", "what_changes": "the etchant", "here": "NF₃"}, {"series": "A molecule breaks one of its bonds on a bare surface (the etchant: NF₃)", "what_changes": "the surface and its site", "here": "bare tetragonal SrTiO₃(001), TiO₂-ended"}], "method": {"slab": "The slab was cut from the bulk crystal, with 5 planes, of which the lowest 2 are held. Its back is bare and relaxed. For this record DFT relaxed all but the 40 held atoms of the slab's 104 (Sr₁₆Ti₂₄O₆₄), in a periodic cell of 11.00 by 11.00 Å at 90° (1.21 nm²) that is 25 Å high.", "dft": "Plane-wave PAW DFT, with a cutoff of 570 eV (around which the plane waves fade out), a 2×2 mesh of k-points shifted from Γ by 0.5 and 0.5 of a step, Gaussian smearing of 0.01 eV and a dipole correction. Each gas is one molecule in a box, at the same cutoff. Structures were converged on r²SCAN+rVV10's own forces, to 0.03 eV/Å unless a doubt says otherwise, by our optimiser, in which a learned potential only chooses the next point. Each energy is then a single point with a search for lower electronic states, magnetic ones included. The values in HSE06-D3(BJ), rev-vdW-DF2 and RPBE are such single points on r²SCAN+rVV10's structures, and not those methods' own minima or saddles. RPBE has no dispersion term, so can put a state that dispersion binds, as it does a large adsorbed molecule, far too high.", "search": "Paths were searched with the potential PET-MAD (PET-MAD-S 1.6, learned from r²SCAN without spin), with D3(BJ) added. From 2 choices of reacting atoms it relaxed 106 poses with the bonds half made, tried to climb from 12 of them to saddles, and drove the bonds from 10 other starts, and found 21 paths, repeats included. 3 of the lowest paths were then tried in DFT. The record gives one that runs downhill from the gas if there is one, and otherwise the lowest, preferring those without side reactions. Each saddle has a negative curvature in DFT, and was followed down on both sides. A lower path, or another reaction altogether, may exist. Any barrier between the gas and the path's start wasn't searched for in DFT. Beside those counts, a second search from 34 new starts, with another learned potential, offered DFT no further path. The lowest product was sought from poses of the whole gas, and then by 643 relaxations in another learned potential, with the fragments set down at random sites or as in like cases' products. DFT relaxed 3 of the forms that those searches gave. The times that are listed leave out those searches' runs on the potentials.", "zero_point_terms": "They are harmonic, from the vibrations of 13 atoms at and around the reacting bonds, with all the others held.", "warnings": "The optimiser's points go through the program's interface for dynamics, which can warn of a trajectory's energy whenever the search jumps to an unrelated structure. A real change of electronic state at a given structure shows against its single point, and is then listed as a doubt."}, "known_errors": ["This sort of step hasn't been checked against measurements. Where 17 saddles from the same search were set against experiments, mostly for small molecules on silicon and metals, r²SCAN+rVV10's energy from the gas was off by 0.38 eV on average (70% of their mean size), and too low in 16.", "In a random 44 steps with a whole barrier, a harder search from another seed moved that by a mean 0.04 eV (3%), and lowered no highest saddle by over 0.05 eV, but in two it found only a barrier 0.3 or 0.5 eV (5 or 48%) higher. Of eight with a partial or stray path, it lowered one by 1.05 eV (75% of those barriers' mean). Of 11 with no barrier, it gave a saddle in one. ", "Energies are electronic ones, extrapolated to no smearing, with no zero-point, thermal or entropy terms and no spin–orbit coupling. They hold for this slab and coverage, and the slab's size wasn't varied for this case.", "The usual search tries only some starts, at nearby pairs of sites, so for a dissociation it can miss a much easier route, such as an attack from another side or by a farther atom."], "doubts": ["This slab is the plain cut of the crystal's low-temperature form, and leaves out any reconstruction of the real face."], "reacting_bonds": {"mechanism_searched": "One N–F bond parts. The halves were drawn towards open atoms of the surface, but are free to end anywhere, or to part further.", "site_and_mechanism": "with F drawn to Ti and N to O", "bonds_to_break": ["F106–N105"], "pairs_that_the_search_drew_together": ["Ti81–F106", "O93–N105"]}, "outcome": "One saddle was found on the path. The lowest product found with no other bond of the gas parted is F (on 1 Ti) + NF₂ (on 1 O and 1 Ti).", "values": [{"quantity": "barrier", "definition": "The energy of the saddle less that of the adsorbed complex. The path itself starts 0.11 eV above the latter, and no barrier between those two was calculated.", "eV": {"r²SCAN+rVV10": 0.38, "HSE06-D3(BJ)": 0.83, "rev-vdW-DF2": 0.24}, "zero_point_term_to_add_eV": {"r²SCAN+rVV10": -0.07}}, {"quantity": "saddle's energy from the gas", "definition": "The energy of the saddle less that of the reactants apart. It's negative where the saddle lies below the gas's level.", "eV": {"r²SCAN+rVV10": -0.09, "HSE06-D3(BJ)": 0.42, "rev-vdW-DF2": -0.1}, "zero_point_term_to_add_eV": {"r²SCAN+rVV10": -0.03}}, {"quantity": "reverse barrier", "definition": "The energy of the saddle less that of the path's end.", "eV": {"HSE06-D3(BJ)": 0.8, "rev-vdW-DF2": 0.99}, "zero_point_term_to_add_eV": {"r²SCAN+rVV10": 0.02}}, {"quantity": "largest rise", "definition": "Each method's own largest rise from one state to a later one, between the reactants and the products, among the states that it calculated. In r²SCAN+rVV10 it's from the adsorbed complex to the saddle.", "eV": {"r²SCAN+rVV10": 0.38, "HSE06-D3(BJ)": 0.83, "rev-vdW-DF2": 0.24}, "zero_point_term_to_add_eV": {"r²SCAN+rVV10": -0.07}}, {"quantity": "adsorption energy", "definition": "The energy of the adsorbed complex less that of the reactants apart. It's negative where the gas binds, before it reacts. Only places near the reacting sites were searched.", "eV": {"r²SCAN+rVV10": -0.47, "HSE06-D3(BJ)": -0.41, "rev-vdW-DF2": -0.34, "RPBE": 0.09}, "agreement": "The slab's 3 methods with dispersion agree on the sign, and span 0.13 eV, or 28% of r²SCAN+rVV10's value. RPBE, without dispersion, has the opposite sign to r²SCAN+rVV10.", "zero_point_term_to_add_eV": {"r²SCAN+rVV10": 0.04}}, {"quantity": "reaction energy", "definition": "The energy of the path's end less that of the reactants apart. It's negative where the step releases energy. The product is the minimum in which this path ends, and may not be the lowest.", "eV": {"r²SCAN+rVV10": -1.22, "HSE06-D3(BJ)": -0.39, "rev-vdW-DF2": -1.08, "RPBE": -0.76}, "agreement": "The slab's 3 methods with dispersion agree on the sign, and span 0.83 eV, or 68% of r²SCAN+rVV10's value. RPBE, without dispersion, has the same sign as r²SCAN+rVV10.", "zero_point_term_to_add_eV": {"r²SCAN+rVV10": -0.05}}, {"quantity": "reaction energy to the lowest product found", "definition": "The energy of the same bond's splitting, to the lowest product of a separate search over sites and conformers, which a learned potential proposed and DFT relaxed. No path to that product was calculated. This case's series take this value. In it N105 is bonded to O89, F107, F108 and Ti85; F106 is bonded to Ti81.", "eV": {"r²SCAN+rVV10": -2.81, "HSE06-D3(BJ)": -2.74, "rev-vdW-DF2": -2.55, "RPBE": -1.84}, "agreement": "The slab's 3 methods with dispersion agree on the sign, and span 0.26 eV, or 9% of r²SCAN+rVV10's value. RPBE, without dispersion, has the same sign as r²SCAN+rVV10."}], "rate_constants": {"about": "log₁₀ of rates in s⁻¹ over one saddle at one site, by harmonic transition-state theory. Each takes its method's energies, and r²SCAN+rVV10's quantum vibrations of the atoms that the zero-point terms cover, with those under 50 cm⁻¹ raised to that. The spread is that of the methods with dispersion. It isn't the whole error, since tunnelling, other paths, anharmonic motion and the other atoms' entropy are left out. None is given where a barrier is too low for the theory, or from a molecule that the method binds by under 3kT. They haven't been checked against measurements, and aren't rates of growth or etching.", "tables": [{"of": "From the gas over the saddle. It's for a free site and an ideal gas at 1 Torr, and holds while adsorbed molecules mostly desorb again. None is given where they would mostly fill the site.", "rates": [{"celsius": 25, "log10_per_second": {"r²SCAN+rVV10": 3.4, "HSE06-D3(BJ)": -5.1, "rev-vdW-DF2": 3.6, "RPBE": -4.4}, "spread_in_decades": 8.7}, {"celsius": 250, "log10_per_second": {"r²SCAN+rVV10": 3.1, "HSE06-D3(BJ)": -1.8, "rev-vdW-DF2": 3.2, "RPBE": -1.3}, "spread_in_decades": 5.0}, {"celsius": 600, "log10_per_second": {"r²SCAN+rVV10": 3.1, "HSE06-D3(BJ)": 0.2, "rev-vdW-DF2": 3.2, "RPBE": 0.5}, "spread_in_decades": 3.0}]}, {"of": "From the adsorbed complex over the saddle. The molecule can desorb instead, so this doesn't rank gases by how readily they react.", "rates": [{"celsius": 25, "log10_per_second": {"r²SCAN+rVV10": 7.5, "HSE06-D3(BJ)": 0.0, "rev-vdW-DF2": 9.9, "RPBE": null}, "spread_in_decades": 9.9}, {"celsius": 250, "log10_per_second": {"r²SCAN+rVV10": 10.1, "HSE06-D3(BJ)": 5.8, "rev-vdW-DF2": 11.4, "RPBE": null}, "spread_in_decades": 5.6}, {"celsius": 600, "log10_per_second": {"r²SCAN+rVV10": 11.5, "HSE06-D3(BJ)": 8.9, "rev-vdW-DF2": 12.3, "RPBE": null}, "spread_in_decades": 3.4}]}, {"of": "Backwards from the path's end over the saddle.", "rates": [{"celsius": 25, "log10_per_second": {"r²SCAN+rVV10": -7.2, "HSE06-D3(BJ)": -1.7, "rev-vdW-DF2": -4.8, "RPBE": -7.2}, "spread_in_decades": 5.5}, {"celsius": 250, "log10_per_second": {"r²SCAN+rVV10": 1.1, "HSE06-D3(BJ)": 4.2, "rev-vdW-DF2": 2.5, "RPBE": 1.1}, "spread_in_decades": 3.1}, {"celsius": 600, "log10_per_second": {"r²SCAN+rVV10": 5.5, "HSE06-D3(BJ)": 7.4, "rev-vdW-DF2": 6.3, "RPBE": 5.5}, "spread_in_decades": 1.9}]}]}, "notes": ["HSE06-D3(BJ)'s values are less sure, since the program warned of the path's end (gap may close).", "rev-vdW-DF2's values are less sure, since the program warned of the saddle (uncompensated moments).", "RPBE's values are less sure, since the program warned of the saddle (uncompensated moments)."], "states": {"about": "All of these are r²SCAN+rVV10's, unless a key names another method. An atom's number is its place in the cell, and a bonded neighbour is any atom within about 1.3 times the sum of the covalent radii, which at a saddle can be a mere contact. Energies count from the surface before the step, with any arriving gas far away. An imaginary wavenumber is from DFT's curvature along a direction that the optimiser's model gave, so its size is a lower limit. Atoms' moments are Hirshfeld's. A slab's gap and edges are those of the whole thin slab at its k-points, surface states and underside included, so they aren't the material's own. Those points omit Γ, so they can overstate even the slab's gap, and serve only to compare states. Where a molecule has no bound empty level, its LUMO is a state of its box. The dipole is the whole cell's, and is positive where its positive end is on top.", "in_order": [{"state": "the surface before the step", "is": "a minimum", "bonded_neighbours_Å": {"Ti81": "O89 1.85, O77 1.85, O101 1.86, O97 2.04, O93 2.05", "O93": "Ti88 1.85, Ti81 2.05, Sr71 2.63, Sr66 2.70"}, "bader_charges_e": {"Ti81": 2.29, "O93": -1.25}, "gap_eV": {"r²SCAN+rVV10": 1.88, "HSE06-D3(BJ)": 3.03}, "band_edges_from_the_vacuum_eV": {"r²SCAN+rVV10": {"highest_filled": -5.64, "lowest_empty": -3.76}, "HSE06-D3(BJ)": {"highest_filled": -6.31, "lowest_empty": -3.28}}, "dipole_e_Å": 0.0}, {"state": "the arriving gas", "is": "a molecule of NF₃", "lengths_Å": {"F106–N105": 1.38}, "bonded_neighbours_Å": {"N105": "F107 1.38, F108 1.38, F106 1.38", "F106": "N105 1.38"}, "bader_charges_e": {"N105": 0.88, "F106": -0.29}, "homo_lumo_gap_eV": {"r²SCAN+rVV10": 8.08, "HSE06-D3(BJ)": 9.71}}, {"state": "the adsorbed complex", "is": "a minimum off the path, the lowest that was found with the gas whole, which may lie at another site", "energy_eV": -0.47, "lengths_Å": {"F106–N105": 1.37, "N105–Ti81": 2.44, "F106–Ti81": 3.25}, "bonded_neighbours_Å": {"Ti81": "O89 1.84, O101 1.86, O77 1.88, O97 2.05, O93 2.06, N105 2.44", "N105": "F107 1.36, F106 1.37, F108 1.37, Ti81 2.44", "F106": "N105 1.37"}, "bader_charges_e": {"Ti81": 2.29, "N105": 0.82, "sum over the atoms from the gas": 0.0}, "gap_eV": {"r²SCAN+rVV10": 1.89, "HSE06-D3(BJ)": 3.04}, "dipole_e_Å": 0.09, "other_bonds_since_the_reactants": "Ti81–N105 formed"}, {"state": "the path's start", "is": "a minimum", "energy_eV": -0.36, "lengths_Å": {"F106–N105": 1.44, "Ti81–F106": 2.37, "O93–N105": 2.88}}, {"state": "the saddle", "is": "a saddle", "energy_eV": -0.09, "lengths_Å": {"F106–N105": 1.75, "Ti81–F106": 2.06, "O93–N105": 2.86}, "imaginary_wavenumber_per_cm": 530, "bonded_neighbours_Å": {"Ti81": "O89 1.83, O101 1.85, O77 1.96, O97 2.07, O93 2.09, F106 2.06", "O93": "Ti88 1.84, Ti81 2.09, Sr71 2.58, Sr66 2.65", "N105": "F107 1.34, F108 1.34", "F106": "Ti81 2.06"}, "bader_charges_e": {"Ti81": 2.34, "O93": -1.23, "N105": 0.83, "F106": -0.48, "sum over the atoms from the gas": -0.19}, "moments_muB": {"cell": 0.0}, "gap_eV": {"r²SCAN+rVV10": 0.01, "HSE06-D3(BJ)": 0.25}, "dipole_e_Å": 0.08}, {"state": "the path's end", "is": "a minimum", "energy_eV": -1.22, "lengths_Å": {"F106–N105": 2.93, "Ti81–F106": 1.79, "O93–N105": 3.07}, "bonded_neighbours_Å": {"Ti81": "F106 1.79, O89 1.88, O101 1.90, O97 2.07, O93 2.09, O77 2.20", "O93": "Ti88 1.83, Ti81 2.09, Sr71 2.58, Sr66 2.62", "N105": "F107 1.32, F108 1.42", "F106": "Ti81 1.79"}, "bader_charges_e": {"Ti81": 2.38, "O93": -1.21, "N105": 0.65, "F106": -0.65, "sum over the atoms from the gas": -0.65}, "moments_muB": {"N105": -0.74, "F107": -0.15}, "gap_eV": {"r²SCAN+rVV10": 0.02, "HSE06-D3(BJ)": 0.23}, "dipole_e_Å": -0.2, "other_bonds_since_the_reactants": "Ti88–F108 formed"}]}, "structures": {"about": "Positions in Å of the reacting groups and the atoms that hold them, with the vacuum along +z. The minima and saddles are r²SCAN+rVV10's. The slab is periodic in its plane, so two bonded atoms may be printed a cell apart.", "the path's start": "Sr66 2.72 5.48 11.95; Sr71 5.47 2.73 11.95; O77 2.75 2.75 11.85; Ti81 2.66 2.74 13.72; Ti88 5.43 5.50 13.69; O89 1.42 1.39 13.80; O93 4.19 4.13 13.74; O97 4.17 1.36 13.77; O101 1.43 4.13 13.78; N105 4.46 2.97 16.36; F106 3.05 2.88 16.06; F107 4.49 2.33 17.57; F108 4.55 4.28 16.74", "the saddle": "Sr66 2.72 5.46 11.95; Sr71 5.45 2.73 11.95; O77 2.75 2.75 11.85; Ti81 2.64 2.74 13.81; Ti88 5.43 5.50 13.68; O89 1.41 1.39 13.77; O93 4.20 4.14 13.71; O97 4.18 1.34 13.74; O101 1.42 4.13 13.75; N105 4.64 2.89 16.24; F106 2.93 2.81 15.85; F107 4.60 2.13 17.34; F108 4.68 4.13 16.73", "the path's end": "Sr66 2.72 5.43 11.94; Sr71 5.43 2.74 11.94; O77 2.75 2.74 11.82; Ti81 2.66 2.74 14.01; Ti88 5.42 5.49 13.72; O89 1.39 1.38 13.76; O93 4.17 4.14 13.70; O97 4.17 1.35 13.74; O101 1.39 4.14 13.74; N105 5.38 4.00 16.52; F106 2.81 2.79 15.79; F107 4.65 4.13 17.61; F108 5.44 5.33 16.04"}, "run_times": ["search for the step's paths with the learned potential PET-MAD and D3(BJ) (108 atoms): 3,543 s on 16 vCPUs (AMD EPYC).", "starts for a second search with the learned potential PET-MAD and D3(BJ) (108 atoms): 383 s on 8 vCPUs (Intel Xeon).", "searches for saddles and their ends with a learned potential, and not DFT (108 atoms): 54 s on one shared H100.", "r²SCAN+rVV10 relaxation, with the learned potential PET-MAD choosing the steps, 7 runs (104 to 108 atoms): 111 to 176 s each on 16 vCPUs (AMD EPYC, AMD EPYC 9755, Intel Xeon, Intel Xeon 6975P-C).", "r²SCAN+rVV10 single point, with a search for lower electronic states, 13 runs (104 to 108 atoms): 225 to 2,680 s each on 16 vCPUs (AMD EPYC 9755, Intel Xeon, Intel Xeon 6975P-C).", "r²SCAN+rVV10 relaxation of a molecule in the DFT code, with the learned potential PET-MAD choosing the steps (4 atoms): 17 s on 8 vCPUs (AMD EPYC).", "r²SCAN+rVV10 single point of a molecule in the DFT code, with a search for lower electronic states (4 atoms): 14 s on 8 vCPUs (AMD EPYC).", "r²SCAN+rVV10 search for saddles and their ends in the DFT code, with the learned potential PET-MAD choosing the steps, 2 runs (108 atoms): 1,620 to 4,329 s each on 16 vCPUs (AMD EPYC, Intel Xeon).", "rev-vdW-DF2 single point, with a search for lower electronic states, 2 runs (104 to 108 atoms): 142 to 292 s each on 16 vCPUs (AMD EPYC, AMD EPYC 9755).", "RPBE single point, with a search for lower electronic states, 2 runs (104 to 108 atoms): 111 to 217 s each on 16 vCPUs (AMD EPYC, Intel Xeon 6975P-C).", "HSE06-D3(BJ) single point, with a search for lower electronic states (108 atoms): 37 s on one H100.", "ωB97M-V single point, with a search for lower electronic states (108 atoms): 80 s on one H100.", "rev-vdW-DF2 single point of a molecule in the DFT code, with a search for lower electronic states (4 atoms): 11 s on 8 vCPUs (AMD EPYC).", "RPBE single point of a molecule in the DFT code, with a search for lower electronic states (4 atoms): 6 s on 8 vCPUs (AMD EPYC).", "HSE06-D3(BJ) single point of a molecule in the DFT code, with a search for lower electronic states (4 atoms): 12 s on 8 vCPUs (AMD EPYC).", "HSE06-D3(BJ) single point, with a search for lower electronic states (104 atoms): 1,030 s on 16 vCPUs (Intel Xeon).", "rev-vdW-DF2 single points on 3 structures in the DFT code, with a search for lower electronic states (108 atoms): 2,612 s on 16 vCPUs (Intel Xeon).", "RPBE single points on 3 structures in the DFT code, with a search for lower electronic states (108 atoms): 1,878 s on 16 vCPUs (Intel Xeon).", "HSE06-D3(BJ) single points on 3 structures in the DFT code, with a search for lower electronic states (108 atoms): 113 s on one H100.", "r²SCAN+rVV10 force constants by finite differences in the DFT code, 4 runs (104 to 108 atoms): 839 to 8,875 s each on 16 vCPUs (AMD EPYC, Intel Xeon).", "r²SCAN+rVV10 force constants by finite differences in the DFT code (4 atoms): 47 s on 8 vCPUs (AMD EPYC)."]}